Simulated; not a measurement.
{"compound": "Ti(C11H21Si2)2(NH2)", "formula": "C22H44NSi4Ti", "g_per_mol": 482.8, "ligands_with_charges_guessed_from_their_bond_lengths": {"C11H21Si2": "C[Si](C)(C)c1cc[c-]([Si](C)(C)C)c1, bound by 5 C", "NH2": "[NH2-], bound by 1 N"}, "crystal": "The start is a measured structure (at 133 K, Sofield et al., 2004, doi:10.1107/S0108270104018840; COD 2014133). As it's used here, it's in P2_1/c and is made of molecules, with 4 C22H44NSi4Ti in a primitive cell.", "method": "Plane-wave PAW DFT in VASP 6.6.1, at 520 eV, without spin–orbit coupling. rev-vdW-DF2 relaxed the crystal, with its cell and in its starting symmetry unless a mode at Γ proved clearly unstable, and the free molecule. r²SCAN-D4, r²SCAN+rVV10 and, in all but the dearest crystals, PBE0-D4 are single points on those structures. The compound is taken to stay this crystal and to evaporate whole: melting, other crystal forms, the loss of a ligand and decomposition weren't calculated, so a value doesn't show that it can be sublimed. Each molecule is in a cube that keeps it over 9 Å from its images, with a dipole correction. The crystal's k-mesh is 2×2×1 for its energies, in a primitive cell of 13.0×12.9×16.4 Å, and repeats over at least 10.5 Å for its relaxation. PBE0's exact exchange is cut off at 7 Å in both phases. No larger or smaller molecule was tried in the vapour. Its vibrations weren't calculated, so it has no vapour pressure, and the crystal's stability is untested.", "known_errors": ["In a check against measurements, rev-vdW-DF2 met our marks for enthalpies and temperatures, but missed our mark for changes between like compounds. They're mostly halides, carbonyls, cyclopentadienyls and β-diketonates, with no amide or alkoxide. Some vibrations, single points and gases' shapes were redone after its first scores.", "On 69 measured crystals the enthalpy's mean error was 13% in rev-vdW-DF2, 13% in r²SCAN-D4, 19% in r²SCAN+rVV10 and 11% in PBE0-D4, with biases of +8%, +3%, +17% and +3%. Part of that is the measurements', as two of one compound differ by 13% on average, in the 39 that have several. In rev-vdW-DF2 the change between 92 like pairs was off by 14 kJ/mol (81% of its mean size), with the right sign in 40 of the 53 changes of 10 kJ/mol or more.", "On 29, the kelvins at which a measured pressure is reached were off by 8%, 12%, 8% and 12%, in that order of methods, and the pressures by a mean 1.0, 1.6, 1.0 and 1.7 powers of ten. For the 16 metal-organics, hypothetical packings included, log10 of the calculated pressure over the measured one averaged +1.2, +1.9, +0.1 and +2.4, and 9 M(acac)3's entropies of sublimation were 12 to 20% too high, which r²SCAN+rVV10's high enthalpies offset.", "Hypothetical packings were off by 24% in 25 enthalpies and 15% in 6 temperatures, in rev-vdW-DF2. The worst temperature, ZrBr4's, was off by -44%.", "A second DFT program, our DFT code, repeated 44 early crystals' static energies on the same structures. It differed by a mean 1.5% in r²SCAN+rVV10, but was always lower in rev-vdW-DF2: by 4 to 7% for compounds with carbon, and by up to 18% for halides.", "In small crystals, 680 eV (six tested) or finer grids (five) moved the static energies by 0.6% at most. Another 3 Å on the least vacuum and the mesh's least repeat (eleven) moved them by up to 0.3%, or 2% in SbI3. A larger cell for the vibrations moved six crystals' entropies by up to 1.6%, and their lowest optical modes by up to 7%, but in 39 whose first cell had forces of over 0.04 eV/Å it moved the entropy by up to 6%, and in 17 of those a low mode by 10 to 58%. ", "For a random 30 early molecules of over 35 atoms, a longer search of the gas's shapes, from another seed, gained at most 0.6 kJ/mol (0.3% of the static energy). "], "spin": {"net_unpaired_electrons": "1", "about": "The lowest that was found in r²SCAN, for the molecule in its starting shape. It's held in both phases, with the crystal's molecules parallel.", "others_in_kJ_per_mol_above_it": {"3": 338}}, "sublimation": [{"change": "Ti(C11H21Si2)2(NH2), crystal → Ti(C11H21Si2)2(NH2), gas", "static_energy_kJ_per_mol": {"rev-vdW-DF2": 152.4, "r²SCAN-D4": 131.2, "r²SCAN+rVV10": 151.8, "PBE0-D4": 129.5, "range": "22.9 kJ/mol, 16% of their mean size"}, "enthalpy_at_298_K_kJ_per_mol_guessed_as_2RT_less": {"rev-vdW-DF2": 147.5, "r²SCAN-D4": 126.3, "r²SCAN+rVV10": 146.8, "PBE0-D4": 124.6, "range": "22.9 kJ/mol, 17% of their mean size"}}], "parts_of_the_first_static_energy_kJ_per_mol": {"parting_the_rigid_molecules_in_rev-vdW-DF2": 160.1, "their_relaxing_in_the_gas_in_rev-vdW-DF2": -7.7, "the_D4_term_of_r²SCAN-D4": 98.4, "the_D4_term_of_PBE0-D4": 157.0}, "in_rev-vdW-DF2": {"mean_bonds_Å": {"measured": {"Ti–N": 1.932, "Ti–C": 2.389}, "relaxed_crystal": {"Ti–N": 1.949, "Ti–C": 2.381}, "gas": {"Ti–N": 1.953, "Ti–C": 2.374}}, "crystal": {"density_g_per_cm3": 1.166, "short_contacts_between_molecules_Å": {"C···H": 2.62, "H···H": 2.16, "C···C": 3.42}, "space_group": "P2_1/c", "hall_symbol": "-P 2ybc", "cell_Å_and_degrees": [12.943, 16.405, 17.26, 90.0, 131.394, 90.0], "fractional_sites": "Ti 0.6641 0.2202 0.0209; Si 0.6989 0.0018 0.9466; Si 0.9074 0.1883 0.3098; Si 0.7454 0.4529 0.0819; Si 0.3342 0.2310 0.7446; N 0.8000 0.2394 0.0072; C 0.8309 0.0404 0.9419; C 0.5321 0.9875 0.8104; C 0.7589 0.9011 0.0169; C 0.8504 0.2880 0.3240; C 0.9292 0.1126 0.4024; C 0.0737 0.2030 0.3380; C 0.7136 0.5057 0.1614; C 0.9311 0.4208 0.1678; C 0.7060 0.5235 0.9791; C 0.1813 0.3012 0.6566; C 0.4287 0.2223 0.6964; C 0.2667 0.1299 0.7456; C 0.5791 0.0917 0.0234; C 0.6320 0.1354 0.1141; C 0.5513 0.3243 0.0394; C 0.4492 0.2724 0.9569; C 0.8098 0.1079 0.1204; C 0.5603 0.3353 0.9124; C 0.6894 0.0734 0.0262; C 0.7773 0.1471 0.1762; C 0.6214 0.3652 0.0125; C 0.4539 0.2772 0.8764; H 0.8760 0.2001 0.0283; H 0.8081 0.2907 0.9781; H 0.7950 0.0974 0.8974; H 0.8494 0.9959 0.9043; H 0.9308 0.0525 0.0195; H 0.4482 0.9650 0.8061; H 0.5484 0.9426 0.7717; H 0.4974 0.0444 0.7656; H 0.6908 0.8799 0.0301; H 0.8633 0.9072 0.0932; H 0.7620 0.8535 0.9735; H 0.8290 0.3330 0.2676; H 0.9314 0.3134 0.4018; H 0.7567 0.2808 0.3130; H 0.0035 0.1346 0.4829; H 0.9651 0.0528 0.3992; H 0.8294 0.1027 0.3823; H 0.0600 0.2482 0.2844; H 0.1110 0.1461 0.3299; H 0.1555 0.2258 0.4172; H 0.7199 0.4629 0.2137; H 0.6114 0.5350 0.1121; H 0.7909 0.5539 0.2097; H 0.0006 0.4736 0.2095; H 0.9536 0.3924 0.1225; H 0.9570 0.3758 0.2256; H 0.5980 0.5442 0.9279; H 0.7221 0.4932 0.9308; H 0.7726 0.5777 0.0136; H 0.1119 0.2794 0.5760; H 0.2137 0.3637 0.6583; H 0.1217 0.3036 0.6815; H 0.5226 0.1851 0.7496; H 0.4606 0.2831 0.6913; H 0.3640 0.1942 0.6190; H 0.3490 0.0848 0.7945; H 0.1927 0.1044 0.6669; H 0.2119 0.1368 0.7740; H 0.4716 0.0749 0.9616; H 0.5710 0.1594 0.1318; H 0.5720 0.3320 0.1113; H 0.3798 0.2338 0.9558; H 0.9128 0.1057 0.1464; H 0.5910 0.3535 0.8694"}, "gas": {"Ti(C11H21Si2)2(NH2)": {"search": "The learned potential OrbMol-v2 relaxed 40 shaken starts, with any groups turned, and no other isomer tried. DFT relaxed the shape that it has in the crystal's start, and the potential's lowest. They ended within 0.3 kJ/mol.", "ligand_atoms_at_bonding_distance": "Ti has 10 C and 1 N", "dipole_D_in_r²SCAN": 0.11, "structure_Å": "Ti -0.040 0.009 -0.014; Si 1.236 -2.384 2.773; Si 0.373 -2.313 -3.025; Si -2.947 1.730 -1.846; Si 1.039 2.812 2.300; N -1.703 -0.644 0.777; C -0.498 -2.473 3.498; C 2.329 -1.292 3.845; C 1.960 -4.124 2.734; C 0.255 -0.888 -4.251; C 1.705 -3.498 -3.637; C -1.259 -3.238 -2.892; C -2.927 2.951 -3.279; C -3.371 0.018 -2.498; C -4.253 2.238 -0.586; C 0.861 4.687 2.382; C 0.039 2.046 3.699; C 2.868 2.389 2.438; C 2.150 -0.842 0.411; C 1.948 -0.828 -0.991; C 0.025 1.784 -1.593; C 0.994 2.051 -0.592; C 0.464 -2.291 -0.077; C -1.060 2.101 0.383; C 1.232 -1.762 1.005; C 0.879 -1.721 -1.327; C -1.276 1.823 -0.999; C 0.338 2.231 0.669; H -2.546 -0.094 0.942; H -1.866 -1.588 1.128; H -0.978 -1.482 3.524; H -0.461 -2.869 4.525; H -1.145 -3.146 2.912; H 3.351 -1.222 3.438; H 2.407 -1.718 4.859; H 1.932 -0.271 3.945; H 2.981 -4.117 2.320; H 1.350 -4.790 2.103; H 2.005 -4.562 3.744; H 1.198 -0.318 -4.288; H -0.553 -0.187 -3.995; H 0.062 -1.271 -5.267; H 2.679 -2.990 -3.720; H 1.453 -3.910 -4.628; H 1.830 -4.343 -2.940; H -2.045 -2.618 -2.438; H -1.143 -4.146 -2.277; H -1.610 -3.557 -3.887; H -2.151 2.682 -4.015; H -2.713 3.972 -2.929; H -3.895 2.965 -3.805; H -4.387 0.014 -2.927; H -3.331 -0.723 -1.685; H -2.676 -0.307 -3.287; H -4.043 3.234 -0.166; H -4.314 1.525 0.252; H -5.248 2.273 -1.057; H 1.229 5.083 3.343; H -0.193 4.988 2.273; H 1.432 5.174 1.575; H -0.010 0.950 3.608; H -0.997 2.425 3.688; H 0.470 2.294 4.683; H 3.044 1.307 2.524; H 3.303 2.868 3.330; H 3.426 2.758 1.562; H 2.884 -0.243 0.948; H 2.499 -0.212 -1.701; H 0.239 1.590 -2.643; H 2.071 2.081 -0.751; H -0.342 -3.018 0.025; H -1.848 2.180 1.132"}}}, "run_times": ["r²SCAN single point on a molecule, to choose its spin, in VASP, 2 runs (72 atoms): 113 to 129 s each on 32 vCPUs (AMD EPYC).", "rev-vdW-DF2 relaxation of a crystal and its cell in VASP (288 atoms): 3,765 s on 32 vCPUs (AMD EPYC).", "single points on a crystal, up to r²SCAN+rVV10, in VASP (288 atoms): 2,806 s on 32 vCPUs (AMD EPYC).", "single points on a crystal, up to PBE0, in VASP (288 atoms): 53,303 s on 32 vCPUs (AMD EPYC).", "rev-vdW-DF2 single point on a molecule in its crystal's shape, in VASP (72 atoms): 2,078 s on 32 vCPUs (AMD EPYC).", "a search of a molecule's shapes, with the learned potential OrbMol-v2 (72 atoms): 338 s on 8 vCPUs (Intel Xeon).", "rev-vdW-DF2 relaxation of a molecule in VASP, 2 runs (72 atoms): 1,779 to 3,656 s each on 32 vCPUs (AMD EPYC, Intel Xeon).", "single points on a molecule, up to r²SCAN+rVV10, in VASP (72 atoms): 1,622 s on 32 vCPUs (AMD EPYC).", "single points on a molecule, up to PBE0, in VASP (72 atoms): 3,644 s on 32 vCPUs (AMD EPYC)."]}